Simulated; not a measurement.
{"formula": "TiW2Si6", "space_group": "C222", "property": "electric field gradients and quadrupole couplings", "method": {"name": "r²SCAN", "program": "dft", "known_error": "In our tests on 74 crystals, 83 quadrupole couplings of various elements lay typically 10% from the measured ones, and within 25% four times in five, though small ones can be far off."}, "notes": ["The gradients are for atoms at rest. Vzz is the tensor's principal value of largest size. A coupling is the size of eQVzz/h, for the isotope's tabulated quadrupole moment Q (Stone, IAEA, INDC(NDS)-0833, 2021). A site's number counts its element's sites in the structure's order.", "Spin–orbit coupling is left out, which can move the gradients at and beside W. In our tests it moved some heavy elements' by next to nothing, and Bi's in Bi₂Se₃ by over half.", "We haven't compared a gradient at W with measurement, so the known error doesn't cover it."], "caution": "Some of these results are doubtful; see the notes after them.", "structure": {"cell": {"a": 4.678, "b": 8.051, "c": 6.455}, "sites": [["Ti", "2a", 0, 0, 0], ["W", "4k", 0.25, 0.25, 0.6675], ["Si", "4g", 0, 0.3437, 0], ["Si", "8l", 0.2432, 0.4184, 0.3308]], "relaxed_in": "r²SCAN", "starting_structure": "a calculated one, made by putting other elements into a structure from the Materials Project or the Crystallography Open Database and relaxing it with the learned potential PET-OMat"}, "values": {"sites": {"Ti": {"Vzz_1e21_V_per_m2": -2.82, "asymmetry": 0.05, "Vzz_axis": "along a", "isotope": "49Ti", "quadrupole_coupling_size_MHz": 16.8, "highest_NQR_line_MHz": 3.61}, "W": {"Vzz_1e21_V_per_m2": -7.62, "asymmetry": 0.57}, "Si1": {"Vzz_1e21_V_per_m2": -1.5, "asymmetry": 0.84}, "Si2": {"Vzz_1e21_V_per_m2": -2.49, "asymmetry": 0.48}}}, "ground_state": {"method": "r²SCAN", "program": "dft", "energy_above_hull_meV_per_atom": 30, "magnetic_order": "none"}, "notes_on_the_results": {"notes": ["At W, Si1 and Si2, a coarser mesh of k-points may change the gradient by up to a quarter, or by 0.04 × 10²¹ V/m² where it is small.", "Where the asymmetry is near 1, Vzz's sign and axis say little."]}, "run_times": {"this_property": ["r²SCAN single point with electric field gradients, 2 runs (9 atoms): 12 s (1,536 k-points) and 14 s (3,300 k-points) on 16 vCPUs (AMD EPYC)."]}}